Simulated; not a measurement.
{"formula": "Ca5MgNi4", "space_group": "C2/m", "property": "orbital make-up of the electronic states", "method": {"name": "r²SCAN, with Löwdin's projections of the states", "program": "our DFT code", "known_error": "In our tests on 61 crystals, our DFT code and VASP agreed within 0.05 eV on a centre and 1 point on a share nine times in ten, but another choice of orbitals often changes a share by 10 to 60% of itself, and typically moves a centre by 0.1 eV, or by 0.3 for an early metal's d and 0.7 for a metal's p."}, "notes": ["Our DFT code projects the states on free atoms' orbitals, made orthogonal by Löwdin's method, and our own script averages over energy, so counts and shares are approximate.", "A shell's centre is the mean energy of the middle 80% of its filled states, over all its element's atoms, and its marks are the means around their 10% and 90% points. Its count includes its share of the bonds, so a formally empty shell has one too.", "Energies are from the Fermi level, and states are counted down to −12 eV. A shell may have gaps between its marks, so its centre is a mean and needn't be a level. Weight in a distant band can pull a mark far out, and the centre too.", "Densities of states are of both spins, and are converged to about 5%, except beside narrow peaks and in dips. Those at the Fermi level are averaged over about 0.1 eV, so beside a steep edge they take in its tail.", "The rest of the states lies in shells that aren't named, such as most elements' outer s, or in no orbital, as between the atoms. Most metals' empty p shells aren't projected on, so their neighbours' counts and shares take in part of that weight.", "The empty d shell of Ca is projected on for the shares, and not for the counts.", "The d shell of Ca is wide enough to take in part of the neighbours' states, so its weight at the Fermi level can be too high."], "values": {"filled_shells": {"Ni 3d": {"electrons_per_atom": 9.1, "centre_eV": -1.63, "lower_mark_eV": -2.6, "upper_mark_eV": -0.6}}, "states_at_the_fermi_level_per_eV_per_atom": 0.68, "mean_states_per_eV_per_atom_in_ranges_from_the_fermi_level": {"−1.5 to 0 eV": 1.43, "−0.3 to 0 eV": 0.68, "0 to 0.3 eV": 0.66, "0 to 1.5 eV": 0.75}, "shares_at_the_fermi_level_percent": {"Ni 3d": 38, "Ca 3d": 31, "the rest": 31}, "states_at_the_fermi_level_per_eV_per_atom_of_its_element": {"Ca 3d": 0.42, "Ni 3d": 0.65}}, "structure": {"cell": {"a": 18.117, "b": 3.968, "c": 7.54, "beta": 112.17}, "sites": [["Ca", "2a", 0, 0, 0], ["Ca", "4i", 0.3058, 0, 0.903], ["Ca", "4i", 0.3567, 0, 0.4696], ["Mg", "2c", 0, 0, 0.5], ["Ni", "4i", 0.1212, 0, 0.807], ["Ni", "4i", 0.4482, 0, 0.2427]], "relaxed_in": "r²SCAN", "starting_structure": "a calculated one from the Alexandria database"}, "ground_state": {"method": "r²SCAN", "program": "our DFT code", "energy_above_hull_meV_per_atom": 78, "magnetic_order": "none"}, "notes_on_the_results": {"notes": ["Within 1.5 eV of the Fermi level the density of states, per eV and atom and averaged over about 0.1 eV, is highest (2.30) at −0.70 eV. It stays above half of that from −2.53 to −0.53 eV, which reaches beyond those 1.5 eV. Within 1.5 eV of the Fermi level it is lowest (0.55) at +0.70 eV."]}, "run_times": {"this_property": ["Our DFT code, r²SCAN single point with density of states, 2 runs (10 atoms, 405 k-points, 2,890-point k-mesh for the density of states): 88 to 89 s each on 16 vCPUs (AMD EPYC).", "Of these, the runs added for the analysis of the shells (methods run: r²SCAN) used 23 vCPU-minutes.", "Of these, the runs added for the analysis of the Fermi level (methods run: r²SCAN) used 24 vCPU-minutes.", "A calculation may also rest on runs that weren't added for it."]}}